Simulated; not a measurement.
{"formula": "Tl3Mn2ScTe6", "space_group": "C2/m", "property": "band gap", "method": {"name": "HSE06, without phonons or spin–orbit coupling", "program": "dft", "known_error": "In our tests HSE06 left no gap in two magnets that are measured to have one of about 1 eV or more."}, "notes": ["The calculation keeps the crystal's symmetry, so it could miss a gap that needs orbitals or charges to order, or atoms to pair.", "The remaining notes are on the crystal's structure and ground state.", "r²SCAN+rVV10 can give a metal moments that are too large, or that the real one lacks, and can choose the wrong order."], "values": {"band_gap_eV": 0.0}, "structure": {"cell": {"a": 7.274, "b": 12.561, "c": 8.051, "beta": 107.18}, "sites": [["Tl", "2a", 0, 0, 0], ["Tl", "4g", 0, 0.34, 0], ["Mn", "4h", 0, 0.1683, 0.5], ["Sc", "2d", 0, 0.5, 0.5], ["Te", "4i", 0.2239, 0, 0.6984], ["Te", "8j", 0.2378, 0.3292, 0.7046]], "relaxed_in": "r²SCAN+rVV10", "starting_structure": "a calculated one from the Alexandria database"}, "ground_state": {"method": "r²SCAN+rVV10", "program": "dft", "energy_above_hull_meV_per_atom": 22, "band_gap_eV": 0.0, "band_gap_with_spin_orbit_eV": 0.0, "magnetic_order": "ferromagnetic"}, "notes_on_the_results": {"notes": ["Neither spin has a gap at the Fermi level in HSE06."]}, "run_times": {"this_property": ["HSE06 single point with band energies (12 atoms, 45 k-points, bands at 11 k-points, spin-polarised): 1.7 min on 16 vCPUs (Intel Xeon).", "HSE06 single point with band energies (12 atoms, 45 k-points, bands at 11 k-points, spin-polarised): 80 s on 32 vCPUs (Intel Xeon).", "PBEsol+U single point, 2 runs (12 atoms, 8 k-points, spin-polarised): 11 to 14 s each on 4 vCPUs (Intel Xeon).", "PBEsol+U search for the lowest filling of the orbitals (12 atoms, 8 k-points, spin-polarised, light settings): 14 s on 4 vCPUs (Intel Xeon).", "Together these used 73 vCPU-minutes."]}}